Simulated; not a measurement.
{"material": "ZrO2 with Si on 12.5% of the cation sites, with the dopants filling adjacent cation planes in turn, normal to the polar phase's a axis, stress-free", "series": ["ZrO2 with 4 Si on cation sites, in a cell of 32 formula units, stress-free: the dopants' arrangement changes", "ZrO2 with 4 X on cation sites, in a cell of 32 formula units, with the dopants filling adjacent cation planes in turn, normal to the polar phase's a axis, stress-free: the element X changes"], "method": "Plane-wave PAW DFT in our DFT code, with static nuclei, in a neutral periodic cell of 32 formula units, Zr28Si4O64. Structures were searched with the learned potential PET-MAD, which also proposed the steps, and relaxed on r²SCAN+rVV10's forces at the k-point (¼, ¼, ¼). Values in r²SCAN, PBEsol and LDA are each relaxed again in that functional, on its own lattice, and HSE06's are single points on the r²SCAN+rVV10 structures. Energies, gaps and charges are taken on four k-points that include Γ, after a search for lower electronic states, which also tries spin in the main method, and in the others if the gap is narrow. A gap is between the last filled and the first empty level there, a defect's included. The smooth cutoff is centred at 570 eV, or 510 eV in HSE06. The cell's edges are free and its angles held. The polar phase's long axis is a, its polar and spacer layers alternate along b, and its polar axis is c. Space groups are those of the pure oxides. The starting state was tested for a plateau by relaxing its atoms further, towards 0.001 eV/Å, and then its cell if they moved, and any fall of over 0.5 meV per formula unit was kept. The reversed states and any minimum on a route weren't tested so. Coordinations are Hoppe's effective ones, with their weighted bond lengths. The dopants' and vacancies' sites aren't searched again in the reversed state, so it can differ in energy. Uniform reversal is a climbing elastic band on which the rows of anions along c are held in step, as is the ions' net shift along a and b. The atoms are otherwise free. A barrier is its top over the starting state. That top wasn't tested for a second unstable direction, so a lower way may lie beside it. The polarisation is half the charge that a reversal moves along c, by Berry phases. Those phases, and the images' and the reversed state's energies, are at (¼, ¼, ¼). The steepest slope is the field along c at which the band's own path would run downhill throughout. Nothing is relaxed in a field, so it only estimates the intrinsic coercive field. Real films switch by nuclei and moving walls, at lower fields.", "known_errors": ["The checks against measurements give mean differences, for r²SCAN+rVV10 unless another method is named. Our marks were set beforehand. A value's is in brackets, and changes between compositions or stresses have to be within 50% of their size, with 80% going the right way.", "The polarisation by the tetragonal route, against spontaneous ones inferred from Y-doped HfO2 films: 12% off on 3 values (mark 20%). This met our marks.", "That polarisation, against √3 times the remanent one of (111) HfO2 films with Ce, Y or Zr: 2.1 times as large on 5 values (mark 20%); the changes are 46% off; 2 of 2 go the right way. This missed our marks. A remanent value counts only the part of a film that is polar and switches.", "The steepest slope of a uniform reversal's energy against its polarisation, on the route where it's least, against the coercive fields along c of (111) HfO2 films with Ce, Y or Zr: 7.7 times as large on 5 values (mark 50%). This missed our marks. Films switch by nuclei and moving walls.", "Barriers have no measured values. Other dopants weren't checked, nor the effects of vacancies or strain.", "VASP's r²SCAN+rVV10 differs by 4% on 22 barriers (of 74 meV per formula unit on average).", "In undoped crystals, on 24 barriers (of 106 meV per formula unit on average), the differences from the RPA are 5% for r²SCAN+rVV10, 7% for r²SCAN, 5% for PBEsol, 9% for LDA and 12% for HSE06.", "The free path is searched twice, the second time harder, and the lower sound one is kept. ", "Our DFT code warns that the Berry phases' mesh is coarse, but 2×2×4 k-points changed 15 polarisations by 0.3% at most.", "Another quasi-random arrangement of the dopants changed 48 uniform barriers by 11% on average, and 37 meV per formula unit at most."], "starting_state": {"r²SCAN+rVV10": {"a_b_c_A": [5.205, 5.016, 5.059], "volume_per_cation_site_A3": 33.02, "by_element": {"Si": {"coordination": 5.1, "bond_A": 1.773, "bader_charge_e": 3.3}, "Zr": {"coordination": 6.5, "bond_A": 2.136, "bader_charge_e": 2.69}, "O": {"coordination": 2.9, "bond_A": 2.049, "bader_charge_e": -1.38}}, "mean_anion_shifts_from_fluorite_A": {"tetragonal_along_a": 0.348, "polar_along_c": 0.185, "antipolar_along_c": 0.305}}, "gap_eV": {"r²SCAN+rVV10": 3.99, "HSE06": 5.14}}, "uniform_reversal": {"by the tetragonal structure": {"motion": "The threefold oxygens go back through their fluorite sites, and the same layers end polar.", "no_band_to_a_reversed_state": "In r²SCAN+rVV10 the reversed state relaxed to a structure nearer to the tetragonal phase. It ended 0.41 Å rms from the pure tetragonal phase, with 8 atoms over 0.7 Å from its sites, and 11% of the way to the polar phase.", "r²SCAN+rVV10": {"tetragonal_minimum": "a distorted one, in which only 64% of the Hf and Zr that could have eight bonds keep them", "anions'_mean_travel_against_the_cations_A": 0.155, "effective_charge_of_an_anion_over_that_travel_e": -1.97, "images": {"charge_switched_uC_per_cm2": [0.0, 4.6, 9.1, 13.2, 16.6, 23.6, 29.7], "energy_meV_per_formula_unit": [0.0, 2.4, 6.8, 9.8, 10.2, 7.7, 5.3], "largest_force_left_eV_per_A": 0.04}}, "top": {"r²SCAN+rVV10": {"a_b_c_A": [5.154, 5.044, 5.069], "volume_per_cation_site_A3": 32.94, "by_element": {"Si": {"coordination": 4.9, "bond_A": 1.756, "bader_charge_e": 3.3}, "Zr": {"coordination": 6.5, "bond_A": 2.138, "bader_charge_e": 2.69}, "O": {"coordination": 2.8, "bond_A": 2.045, "bader_charge_e": -1.38}}, "mean_anion_shifts_from_fluorite_A": {"tetragonal_along_a": 0.298, "polar_along_c": 0.096, "antipolar_along_c": 0.198}}, "gap_eV": {"r²SCAN+rVV10": 4.05, "HSE06": 5.21}}}, "with the layers changing roles": {"motion": "The spacer layers turn polar as the polar ones turn into spacers. Halfway is the Pbcn structure, or the tetragonal one where the antipolar shift vanishes.", "no_band_to_a_reversed_state": "In r²SCAN+rVV10 the reversed state distorted past our own limits for counting it as that phase, or changed its variant. It ended 0.31 Å rms from the pure polar phase, with 4 atoms over 0.7 Å from its sites, and 31% of the way to the Pbcn phase."}, "across the cation planes": {"motion": "The threefold oxygens go on through a plane of cations, by the Pbcm structure. That moves charge the opposite way to the other two routes.", "no_band_to_a_reversed_state": "In r²SCAN+rVV10 the reversed state relaxed to a structure nearer to the tetragonal phase. It ended 0.40 Å rms from the pure tetragonal phase, with 9 atoms over 0.7 Å from its sites, and 34% of the way to the polar phase."}}, "run_times": ["tighter r²SCAN+rVV10 relaxations of the phases in our DFT code, 4 runs (96 atoms): 46 to 115 s each on 8 vCPUs (AMD EPYC, Intel Xeon).", "one route's r²SCAN+rVV10 relaxations and elastic bands in our DFT code, with starts and steps from PET-MAD, 3 runs (96 atoms): 338 to 1,066 s each on 8 vCPUs (Intel Xeon).", "r²SCAN+rVV10 single points in our DFT code, with a search for lower electronic states and Bader charges (96 atoms): 848 s on 8 vCPUs (Intel Xeon).", "the phases, bands and saddle relaxed again in r²SCAN, in our DFT code, with steps from PET-MAD (96 atoms): 206 s on 8 vCPUs (Intel Xeon).", "tighter r²SCAN relaxations of the phases in our DFT code (96 atoms): 199 s on 8 vCPUs (Intel Xeon).", "r²SCAN single points in our DFT code, with a search for lower electronic states (96 atoms): 289 s on 8 vCPUs (Intel Xeon).", "the phases, bands and saddle relaxed again in PBEsol, in our DFT code, with steps from PET-MAD (96 atoms): 221 s on 8 vCPUs (Intel Xeon).", "tighter PBEsol relaxations of the phases in our DFT code (96 atoms): 259 s on 8 vCPUs (Intel Xeon).", "PBEsol single points in our DFT code, with a search for lower electronic states (96 atoms): 154 s on 8 vCPUs (Intel Xeon).", "the phases, bands and saddle relaxed again in LDA, in our DFT code, with steps from PET-MAD (96 atoms): 201 s on 8 vCPUs (Intel Xeon).", "tighter LDA relaxations of the phases in our DFT code (96 atoms): 164 s on 8 vCPUs (Intel Xeon).", "LDA single points in our DFT code, with a search for lower electronic states (96 atoms): 68 s on 8 vCPUs (Intel Xeon).", "HSE06 single points in our DFT code, with a search for lower electronic states (96 atoms): 1,690 s on 16 vCPUs (Intel Xeon).", "r²SCAN+rVV10 single points in our DFT code, with a search for lower electronic states and Berry phases (96 atoms): 486 s on 8 vCPUs (Intel Xeon)."]}